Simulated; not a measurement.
{"formula": "Ba3PdCu", "space_group": "P2_1/m", "property": "relaxed structure and formation energy", "method": {"name": "r²SCAN", "program": "dft", "known_error": "On alloys and other crystals with few anions or none in our tests, it missed measured formation enthalpies by 0.05 eV per atom and volumes by 1.5% on average. Its competing phases and elements may have used any of our builds. Put on one zero, their energies agreed within 0.13 meV per atom in nine of ten, but about one magnetic run in fifty ended in another state."}, "notes": ["A learned potential took the relaxation's first steps, and DFT finished it. No distortion of lower symmetry was looked for, except any that an order of spins or orbitals brings, so the crystal may be unstable against one.", "The hull is built from a list of measured and predicted phases of these elements, in the same method. Most of those were relaxed by a learned potential and then loosely by DFT, which in a few left the potential's cell as it was.", "In our tests the cohesive energies of 22 transition metals missed by 0.4 eV per atom on average, and a compound carries its elements' errors in proportion.", "The states at the Fermi level are averaged over about 0.1 eV.", "A label such as Ba1 counts that element's sites, in the structure's order.", "The formation energy is relative to bcc Ba, fcc Pd (ferromagnetic in r²SCAN, unlike the real metal; the moments lower that metal by about 10 meV per Pd atom) and fcc Cu.", "Our list of phases has no other structure of this formula, so none was compared."], "values": {"formation_energy_eV_per_atom": -0.226, "energy_above_hull_meV_per_atom": 61, "cohesive_energy_eV_per_atom": 3.05, "band_gap_eV": 0.0, "states_at_fermi_level_per_eV_per_atom": 0.62, "unenhanced_sommerfeld_coefficient_mJ_per_K2_per_mol_of_atoms": 1.46, "density_g_per_cm3": 5.3, "volume_Å3_per_atom": 36.44, "magnetic_order": "none", "dimensions_of_bonding": 3, "is_polar": false, "nearest_neighbours_Å": {"Cu–Cu": 2.48, "Ba–Cu": 3.21, "Ba–Pd": 3.26}, "neighbours": {"Ba1": "3 Cu (1 at 3.21 and 2 at 3.42 Å), 2 Pd at 3.43 Å and 8 Ba at 3.82 to 4.48 Å", "Ba2": "3 Pd (2 at 3.32 and 1 at 3.35 Å), 7 Ba at 3.82 to 4.25 Å and 1 Cu at 3.84 Å", "Ba3": "3 Pd (2 at 3.26 and 1 at 4.02 Å), 3 Cu (1 at 3.36 and 2 at 3.54 Å) and 7 Ba at 4.11 to 4.36 Å", "Pd": "8 Ba (7 at 3.26 to 3.43 and 1 at 4.02 Å)", "Cu": "2 Cu at 2.48 Å (129° apart) and 7 Ba at 3.21 to 3.84 Å"}, "lowest_mixture_of_other_formulas": [{"formula": "Ba2Pd", "space_group": "R3m", "share_of_atoms": 0.6, "formation_energy_eV_per_atom": -0.452, "structure_is_from": "OQMD"}, {"formula": "BaCu", "space_group": "P6_3/mmc", "share_of_atoms": 0.4, "formation_energy_eV_per_atom": -0.039, "structure_is_from": "the Materials Project"}], "energy_above_that_mixture_meV_per_atom": 61}, "structure": {"cell": {"a": 8.709, "b": 4.485, "c": 9.741, "beta": 106.67}, "sites": [["Ba", "2e", 0.1162, 0.25, 0.2531], ["Ba", "2e", 0.3041, 0.25, 0.9438], ["Ba", "2e", 0.6385, 0.25, 0.3916], ["Pd", "2e", 0.6051, 0.25, 0.7942], ["Cu", "2e", 0.0348, 0.25, 0.5544]], "relaxed_in": "r²SCAN", "before_relaxation": {"source": "a calculated one from the Alexandria database", "space_group": "P2_1/m", "cell": {"a": 8.839, "b": 4.538, "c": 9.712, "beta": 107.5}, "sites": [["Ba", "2e", 0.1101, 0.25, 0.2477], ["Ba", "2e", 0.3077, 0.25, 0.94], ["Ba", "2e", 0.6381, 0.25, 0.3972], ["Pd", "2e", 0.6116, 0.25, 0.7923], ["Cu", "2e", 0.0396, 0.25, 0.559]]}}, "notes_on_the_results": {"notes": ["No lower state came from starting with parallel or opposed spins."]}, "run_times": {"relaxation_and_ground_state": ["The learned potential PET-MAD, first guess at the structure, which DFT may not use (10 atoms): 16 s on 4 vCPUs (AMD EPYC).", "r²SCAN single point, 4 runs (10 atoms): from 14 s (96 k-points, light settings) to 32 s (32 k-points, spin-polarised) on 4 vCPUs (AMD EPYC), summing to 78 s.", "r²SCAN single point, 8 runs (spin-polarised, light settings): from 8 s (10 atoms, 96 k-points) to 49 s (20 atoms, 48 k-points) on 16 vCPUs (AMD EPYC), summing to 3.5 min.", "r²SCAN relaxation, 2 runs (10 atoms): 14 s (120 k-points, 6 steps) and 17 s (240 k-points, 2 steps) on 16 vCPUs (AMD EPYC).", "r²SCAN single point with band energies (10 atoms, 140 k-points, bands at 170 k-points): 14 s on 16 vCPUs (AMD EPYC).", "Together these used 74 vCPU-minutes."]}}